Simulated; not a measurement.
{"formula": "CoGa2F9", "space_group": "C2/m", "property": "surface energy and band edges", "of": {"face": "(0 0 1)", "terminations": ["half a plane of F, with Ga at 1.08 Å beneath it as cut", "half a plane of F, with Ga at 1.08 Å beneath it as cut"]}, "method": {"name": "r²SCAN+U (U = 2.3 eV on Co) on a slab", "program": "dft", "known_error": "Magnets with a gap are untested, and on ten faces of other crystals ionisation energies were on average 0.8 eV too low in r²SCAN and 0.4 eV off in HSE06, and up to 1.7 and 1.1 too low. No slab in those tests had a U."}, "notes": ["The slab was started in the crystal's magnetic order, and no other was tried at the face.", "The band edges are the crystal's own, and leave out the face's states in the gap, which either side may hold.", "The moments are sizes, for each element's outermost atoms, however deep those lie. Each is within a sphere whose radius is about 0.4 of its atom's shortest bond, so a change in that bond at the face changes the value by that alone.", "The cut leaves half of one plane on each side, and a face that ends in a whole plane can have very different values.", "The cut breaks 12.1 Ga–F (1.88 Å) bonds per nm², for the two new faces together.", "The slab's two sides end in the same planes, but their atoms may lie differently, so its energy and stress are their means, and any pair of numbers has one for each.", "The slab is bare and stoichiometric. A learned potential (PET-OMat) chose its cut and starting positions, from which r²SCAN+U relaxed it, with its middle held. A reconstruction may have been missed.", "The remaining notes are on the crystal's structure and ground state.", "In our tests on five chlorides and bromides, the gap in r²SCAN with a U was up to 1.5 eV too narrow. We have tested no fluoride, whose gap may be several eV too narrow.", "r²SCAN+U can choose the wrong magnetic order, or give one to a crystal that really has none.", "With a U, an order of the d orbitals can distort a crystal far more than it really does."], "caution": "Some of these results are doubtful; see the notes after them.", "structure": {"cell": {"a": 9.239, "b": 5.349, "c": 6.539, "beta": 90.27}, "sites": [["Co", "2a", 0, 0, 0], ["Ga", "4i", 0.3324, 0, 0.3348], ["F", "2d", 0, 0.5, 0.5], ["F", "4f", 0.25, 0.25, 0.5], ["F", "4i", 0.1554, 0, 0.1797], ["F", "8j", 0.0939, 0.2539, 0.8373]], "relaxed_in": "r²SCAN+U (U = 2.3 eV on Co)", "starting_structure": "a calculated one, made by putting other elements into a structure from the Materials Project or the Crystallography Open Database and relaxing it with the learned potential PET-OMat", "slab": {"atoms": 72, "thickness_A": 19.6, "surface_cell": {"a": 5.35, "b": 9.24, "gamma": 90.0}}}, "values": {"mean_surface_energy_J_per_m2": 0.76, "ionisation_energy_eV": [10.94, 10.93], "electron_affinity_eV": [8.47, 8.46], "filled_surface_states_above_valence_top_eV": 0.32, "empty_surface_states_below_conduction_bottom_eV": 0.31, "mean_tensile_surface_stress_averaged_over_directions_N_per_m": -0.4, "outer_atoms_move_out_from_slab_middle_A": [{"F": {"least": -0.94, "greatest": 0.43}}, {"F": {"least": -0.94, "greatest": 0.43}}], "moment_within_spheres_of_topmost_atoms_μB": [{"Co": 3.08}, {"Co": 3.08}], "their_moment_within_spheres_in_the_crystal_μB": [{"Co": 3.16}, {"Co": 3.16}]}, "ground_state": {"method": "r²SCAN+U", "program": "dft", "energy_above_hull_meV_per_atom": 37, "magnetic_order": "antiferromagnetic"}, "notes_on_the_results": {"notes": ["Relaxing moves F atoms by up to 1.8 Å, so the values are of a face that has rearranged, and may no longer end as it was cut.", "Relaxed in a learned potential, the crystal itself gains a little by distorting, which may have lowered this surface energy by up to 0.04 J/m².", "A calculation of the band edges in HSE06 failed.", "The surface stress isn't converged with thickness: a thinner slab gives -0.7 N/m.", "In the slab's middle, the orbitals that have a U started from the crystal's own filling. Near its faces they went on from a thinner slab's, which had started from that too. The free atoms were slightly shaken. Some or all of the outer Co ions ended in another filling than the crystal's. The outer ions' other fillings weren't searched, and one may lie lower.", "The remaining notes are on the crystal's structure and ground state.", "The crystal's relaxation began in space group P-3m1 with 12 atoms in the primitive cell, and didn't keep that symmetry."]}, "run_times": {"this_property": ["The learned potential PET-OMat, first guess at the structure, which DFT may not use (24 atoms): 8 s on 4 vCPUs (AMD EPYC).", "The learned potential PET-OMat, screening and relaxations of candidate slabs, 3 runs (at most 96 atoms): from 1.7 min (1 face) to 7.7 min (12 faces) on 16 vCPUs (Intel Xeon), summing to 11 min.", "r²SCAN+U relaxation in a fixed cell, 9 runs (spin-polarised): from 33 s (24 atoms, 48 k-points, 6 steps) to 8.9 min (120 atoms, 6 k-points, cell with vacuum, 7 steps) on 16 vCPUs, summing to 30 min.", "r²SCAN+U single point, 13 runs (spin-polarised): from 19 s (24 atoms, 48 k-points) to 9.8 min (120 atoms, 8 k-points, cell with vacuum) on 16 vCPUs, summing to 25 min.", "r²SCAN+U single point with band energies, 4 runs (spin-polarised): from 8 s (24 atoms, 24 k-points, bands at 1 k-point) to 7.5 min (72 atoms, 12 k-points, bands at 22 k-points, cell with vacuum) on 16 vCPUs (Intel Xeon), summing to 20 min.", "HSE06 single point with band energies (24 atoms, 24 k-points, bands at 3 k-points, spin-polarised): 78 s on 16 vCPUs (Intel Xeon).", "HSE06 single point (48 atoms, 6 k-points, spin-polarised, cell with vacuum): 32 min on 16 vCPUs (AMD EPYC).", "HSE06 single point (72 atoms, 4 k-points, spin-polarised, cell with vacuum): 90 min on 32 vCPUs (Intel Xeon).", "HSE06 single point, with its SCF unconverged, 2 runs (48 atoms, 6 k-points, spin-polarised, cell with vacuum): 3.4 to 14 min each on 16 vCPUs.", "Together these used 85 vCPU-hours.", "These runs were for 3 cuts of its faces together."]}}